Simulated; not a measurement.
{"formula": "Sc3Ru", "space_group": "Pnma", "property": "plasma frequency and Fermi velocity", "method": {"name": "r²SCAN", "program": "The DFT code and BoltzTraP2 26.3.1", "known_error": "In our tests on 28 metals, its plasma frequencies missed the measured ones by 13% in the median and were mostly too high, most of all in the magnets Fe and FeSn, at 1.7 and 2.6 times the measured."}, "notes": ["BoltzTraP2 interpolated the bands from 1840 irreducible k-points. The sums over the Fermi surface are at 300 K, without spin–orbit coupling. The plasma frequency is Drude's, unscreened. All electrons are taken to have one mean free path λ, which isn't calculated. Correlations that make electrons heavier are left out."], "values": {"plasma_frequency_eV": 1.66, "rms_fermi_velocity_1e5_m_per_s": 1.8, "resistivity_times_mean_free_path_1e-16_ohm_m2": 35.6, "lowest_plasma_frequency_eV": 1.48, "highest_plasma_frequency_eV": 1.93, "resistivity_times_mean_free_path_along_best_axis_1e-16_ohm_m2": 27.8, "resistivity_times_mean_free_path_along_worst_axis_1e-16_ohm_m2": 46.2}, "structure": {"cell": {"a": 6.83, "b": 8.431, "c": 5.89}, "sites": [["Sc", "4c", 0.0405, 0.25, 0.1173], ["Sc", "8d", 0.1786, 0.0613, 0.669], ["Ru", "4c", 0.3877, 0.25, 0.968]], "relaxed_in": "r²SCAN", "starting_structure": "a calculated one from the Alexandria database"}, "ground_state": {"method": "r²SCAN", "program": "dft", "energy_above_hull_meV_per_atom": 12, "magnetic_order": "none"}, "notes_on_the_results": {"notes": ["The plasma frequency is 1.93 eV along b, 1.54 along c and 1.48 along a, with a root mean square of 1.66. On their own k-mesh, these sums have 0.69 states per eV and atom at the Fermi level.", "The resistivity times λ is 27.8 × 10⁻¹⁶ Ω m² along b, 37.4 along c and 46.2 along a, with a harmonic mean of 35.6."]}, "run_times": {"this_property": ["r²SCAN single point with band energies, 10 runs (16 atoms, 144 k-points): from 12 s (bands at 125 k-points) to 62 s (bands at 320 k-points) on 16 vCPUs, summing to 5.7 min.", "BoltzTraP2, band interpolation and Boltzmann transport, 5 runs (16 atoms): from 5 s (11 bands, 54 irreducible k-points) to 36 s (13 bands, 1,840 irreducible k-points) on 4 vCPUs (AMD EPYC), summing to 61 s.", "Together these used 95 vCPU-minutes."]}}